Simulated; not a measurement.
{"formula": "Nb3AuC", "space_group": "Cmcm", "property": "Bader charges", "method": {"name": "r²SCAN, with Bader's analysis of the density", "program": "our DFT code", "known_error": "In our tests on over 100 crystals, our DFT code's and VASP's mean charges of an element differed by 0.01 e in the median, and by about 0.3 e at most, in perchlorates, where our DFT code's match a calculation with all the electrons."}, "notes": ["Sites are numbered by element in the order of the structure's list, and are given only where an element's atoms differ by 0.05 e or more.", "A Bader charge is not an oxidation state: in a salt it's usually smaller, and in an alloy it also counts how the atoms share the space.", "Our own script averages the atoms' charges, and gives any maximum of the density on a bond between two like atoms of a non-metal or metalloid to those atoms.", "Electrons between the atoms, as in an electride, count as an atom's unless the density has a maximum there.", "The values leave out spin–orbit coupling."], "values": {"mean_charges_e": {"Nb": 1.2, "Au": -1.64, "C": -1.97}, "charges_of_unlike_sites_e": {"Nb1": 1.07, "Nb2": 1.27}, "mean_basin_volumes_Å3": {"Nb": 14.4, "Au": 23.4, "C": 11.4}}, "structure": {"cell": {"a": 3.192, "b": 11.169, "c": 8.75}, "sites": [["Nb", "4c", 0, 0.0332, 0.25], ["Nb", "8f", 0, 0.3737, 0.0412], ["Au", "4c", 0, 0.7443, 0.25], ["C", "4a", 0, 0, 0]], "relaxed_in": "r²SCAN", "starting_structure": "a calculated one from the Alexandria database"}, "ground_state": {"method": "r²SCAN", "program": "our DFT code", "energy_above_hull_meV_per_atom": 33, "magnetic_order": "none"}, "run_times": {"this_property": ["Our DFT code, r²SCAN single point with Bader charges (10 atoms, 648 k-points): 29 s on 4 vCPUs (AMD EPYC)."]}}